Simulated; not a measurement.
{"formula": "Sn2SeS3", "space_group": "Pm", "property": "orbital make-up of the electronic states", "method": {"name": "r²SCAN+rVV10, with Löwdin's projections of the states", "program": "our DFT code", "known_error": "In our tests on 61 crystals, our DFT code and VASP agreed within 0.05 eV on a centre and 1 point on a share nine times in ten, but another choice of orbitals often changes a share by 10 to 60% of itself, and typically moves a centre by 0.1 eV, or by 0.3 for an early metal's d and 0.7 for a metal's p."}, "notes": ["Our DFT code projects the states on free atoms' orbitals, made orthogonal by Löwdin's method, and our own script averages over energy, so counts and shares are approximate.", "A shell's centre is the mean energy of the middle 80% of its filled states, over all its element's atoms, and its marks are the means around their 10% and 90% points. Its count includes its share of the bonds, so a formally empty shell has one too.", "Energies are from the valence-band top, and states are counted down to −17 eV. A shell may have gaps between its marks, so its centre is a mean and needn't be a level. Weight in a distant band can pull a mark far out, and the centre too.", "The shares of the highest filled and the lowest empty state are means over any states that are degenerate with them. Those within 0.3 eV can differ, since a flatter band nearby can outweigh that state.", "The rest of the states lies in shells that aren't named, such as most elements' outer s, or in no orbital, as between the atoms.", "These states are calculated without spin–orbit coupling, which would split Se 4p and Sn 5p.", "The remaining notes are on the crystal's structure and ground state.", "The gap in r²SCAN+rVV10 is typically 20 to 30% too narrow, by our tests."], "values": {"filled_shells": {"Sn 5s": {"electrons_per_atom": 1.2, "centre_eV": -7.63, "lower_mark_eV": -13.6, "upper_mark_eV": -5.3}, "Sn 5p": {"electrons_per_atom": 2.0, "centre_eV": null, "lower_mark_eV": null, "upper_mark_eV": -1.9}, "Se 4p": {"electrons_per_atom": 4.4, "centre_eV": -1.84, "lower_mark_eV": -5.2, "upper_mark_eV": -0.3}, "S 3p": {"electrons_per_atom": 4.5, "centre_eV": -2.18, "lower_mark_eV": -5.4, "upper_mark_eV": -0.5}}, "shares_within_0.3_eV_of_the_valence_band_top_percent": {"S 3p": 49, "Se 4p": 47, "Sn 5p": 2, "the rest": 2}, "shares_within_0.3_eV_of_the_conduction_band_bottom_percent": {"S 3p": 38, "Sn 5s": 37, "Se 4p": 15, "Sn 5p": 1, "the rest": 8}, "shares_of_the_highest_filled_state_percent": {"Se 4p": 65, "S 3p": 32, "Sn 5p": 1, "the rest": 2}, "shares_of_the_lowest_empty_state_percent": {"Sn 5s": 38, "S 3p": 33, "Se 4p": 19, "Sn 5p": 2, "the rest": 9}}, "structure": {"cell": {"a": 6.049, "b": 3.703, "c": 6.408, "beta": 89.96}, "sites": [["Sn", "1a", 0, 0, 0], ["Sn", "1b", 0.003, 0.5, 0.4965], ["Se", "1a", 0.7362, 0, 0.664], ["S", "1a", 0.2435, 0, 0.3305], ["S", "1b", 0.2413, 0.5, 0.8322], ["S", "1b", 0.7616, 0.5, 0.1664]], "relaxed_in": "r²SCAN+rVV10", "starting_structure": "a calculated one from the Open Quantum Materials Database"}, "ground_state": {"method": "r²SCAN+rVV10", "program": "our DFT code", "energy_above_hull_meV_per_atom": 6, "magnetic_order": "none"}, "notes_on_the_results": {"notes": ["Part of Sn 5p lies far down, among the s bands, which pull its lower mark down to −12.9 eV, and can pull its centre too, which comes out at −5.61 eV, so neither is given as a value."]}, "run_times": {"this_property": ["Our DFT code, r²SCAN+rVV10 single point with density of states (6 atoms, 112 k-points, 1,215-point k-mesh for the density of states): 24 s on 16 vCPUs (AMD EPYC)."]}}